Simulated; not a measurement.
{"material": "amorphous SiO₂/largely crystalline HfO₂ with an oxide layer of 50% Tl and 50% Y", "family": "dipole layers between amorphous silica and largely crystalline hafnia", "design": {"dopant": "Y", "codopant": "Tl", "share": 50}, "added_cations_1e14_per_cm2": {"Tl": 3.63, "Y": 3.63}, "method": "Learned potentials made this structure. NEP89 quenched the two films, and PET-MAD relaxed them, and then, with every mass set to 25 u, melted the middle of the stack at 5000 K, held it at 3200 K for 4.5 ps, cooled it to 1400 K in 9 ps and then to 100 K, and relaxed it. r²SCAN at 500 eV (PAW, Γ point, dipole correction) then relaxed it for up to 12 steps, towards 0.12 eV/Å. Atoms tagged 0 stayed where the potentials put them, and those tagged 2 moved as one body. The undoped stacks' and crystalline oxides' values were calculated beforehand in the DFT code, with the same PAW files. A threshold shift is the vacuum step of a blank, which is the same stack with a layer of HfO₂, less this stack's.", "check_against_measurements": "This method missed its check: for six elements, differences between mean shifts were 0.32 V off, where 0.25 was allowed and predicting no change gives 0.44. That supports a large change's direction, and not its size. The other quantities are unchecked. No measured shift was compared for Tl. Measured with Y alone, in other stacks: −0.14 V for 0.1 nm of its oxide, and −0.22 V for 0.7 nm (Zheng et al., IEEE Transactions on Electron Devices, 2022).", "limits": "There is no silicon channel, gate metal or fixed charge, and the layer was put at the interface by hand. The potentials have no explicit long-range electrostatics. PET-MAD's energies favour large dipoles more than r²SCAN's do, so it probably exaggerates differences between layers. The slab's free faces can set its gap. The melt's height is fixed by an assumed volume for each oxide, which the added thickness mostly repeats.", "note": "This is one small glass. Its step scatters from glass to glass by 0.6 to 1.2 V, depending on the layer, so only the mean of many is a prediction. A state's shares are as the DFT code divides it among the atoms, and another division would give other shares.", "zero_of_the_shifts": "The blank only adds HfO₂ to HfO₂, which should shift nothing, yet its vacuum step lies 0.26 ± 0.05 V from that of the stack with no layer, for an unknown cause. So the zero of these shifts is unsure by about that much, and those from the blank were mostly more negative than the measured ones.", "threshold_shift_of_all_cells_V": {"mean": -0.823, "standard_error": 0.08, "cells": 124, "mean_from_the_stack_with_no_layer": -0.56}, "r2SCAN": {"vacuum_step_hafnia_less_silica_eV": -0.425, "slab_gap_eV": 4.027, "highest_filled_state_shares": {"Si": 0.0, "O": 0.85, "Hf": 0.03, "Tl": 0.11, "Y": 0.0}, "lowest_empty_state_shares": {"Si": 0.0, "O": 0.42, "Hf": 0.44, "Tl": 0.1, "Y": 0.03}, "threshold_shift_V": -0.842, "largest_force_left_eV_per_angstrom": 0.056, "dopants": {"Tl": {"effective_coordination_number": 3.7, "oxygen_bond_angstrom": 2.634, "share_of_its_oxygens_on_Si": 0.42, "share_of_its_oxygens_on_Hf": 0.74}, "Y": {"effective_coordination_number": 4.68, "oxygen_bond_angstrom": 2.214, "share_of_its_oxygens_on_Si": 0.68, "share_of_its_oxygens_on_Hf": 0.47}}, "Si_O_Si_bridges": 41, "oxygens_on_one_Si": 14, "O_O_bonds": 0}, "structure_from_the_learned_potentials": {"cell_angstrom": [10.5, 10.5, 29.0], "elements": "Si O Si O O O O O O Si O O Si O O O Si O O O Si O O O Si O O O O O Si O Si Si Si Si Si Si O O O O O Si Si O O O Si O O Si O Si Si O O Si O Si O O O O Si O O O O O Si O O O O Hf O O O O Hf O O Hf O Hf Hf O O O O O Hf O Hf O Hf O Hf Hf Hf O Hf O Hf O Hf O Hf O O Hf O O Hf O Hf O O O O O O Hf Hf Hf Hf O O O O Hf O O O O O O O O O Hf O O O O O O O Tl O O Tl Tl Y O Y Y Y Tl", "tags": "1101011001111011100000001111101011110001110010010010100110011011100100011222211212221212111121121112121222112221121122111211122112222222111122121111111111111111", "positions_angstrom": [[8.062, 2.466, 11.948], [0.277, 1.489, 14.87], [9.562, 9.841, 6.478], [5.996, 6.841, 10.192], [8.583, 8.67, 5.87], [9.584, 3.029, 11.785], [2.582, 3.629, 14.206], [3.155, 3.699, 8.033], [9.185, 4.072, 5.773], [4.494, 6.564, 10.818], [4.129, 0.111, 9.727], [1.012, 9.476, 16.51], [7.115, 7.913, 9.73], [2.905, 9.26, 7.766], [4.548, 9.865, 12.275], [5.677, 3.371, 9.873], [2.993, 9.475, 9.338], [1.441, 1.63, 7.469], [7.373, 2.01, 5.953], [2.531, 6.176, 7.483], [7.741, 3.559, 6.404], [5.068, 5.57, 7.763], [2.299, 7.861, 5.542], [6.284, 1.317, 8.224], [2.541, 3.142, 12.694], [1.018, 3.022, 9.717], [4.034, 8.29, 10.142], [5.188, 5.284, 11.772], [2.592, 0.523, 14.899], [8.574, 0.166, 7.495], [4.961, 9.65, 10.77], [7.752, 3.458, 8.06], [7.196, 1.194, 14.769], [6.879, 2.537, 9.136], [5.352, 3.71, 11.429], [1.343, 0.768, 13.86], [7.122, 0.737, 6.968], [2.515, 6.272, 5.865], [0.587, 4.054, 7.488], [3.587, 7.001, 12.174], [4.008, 3.009, 11.956], [3.518, 5.676, 9.864], [2.121, 0.061, 5.565], [1.067, 1.28, 5.9], [9.394, 6.474, 11.347], [4.037, 5.784, 5.388], [10.129, 0.573, 5.565], [1.659, 9.456, 10.158], [3.575, 5.255, 8.317], [0.416, 9.106, 6.99], [8.537, 7.483, 10.353], [7.108, 8.424, 6.569], [10.028, 5.213, 10.486], [5.492, 5.781, 6.202], [1.964, 9.177, 6.44], [6.513, 9.328, 10.368], [5.629, 1.33, 14.491], [1.657, 3.068, 8.205], [7.347, 8.009, 8.128], [0.271, 3.839, 10.93], [2.869, 8.163, 14.273], [6.373, 9.893, 6.409], [8.04, 1.506, 13.28], [0.086, 7.311, 12.005], [4.019, 7.112, 13.795], [0.985, 2.749, 5.191], [1.237, 5.369, 5.317], [7.714, 1.932, 10.428], [6.233, 7.219, 5.936], [6.572, 4.59, 5.876], [0.334, 4.105, 5.888], [8.399, 5.982, 12.513], [7.022, 5.157, 15.506], [2.523, 8.204, 21.989], [0.76, 3.271, 23.804], [4.272, 7.091, 22.276], [6.017, 5.684, 21.79], [0.823, 1.481, 20.217], [4.313, 4.688, 19.417], [7.776, 0.464, 23.741], [5.883, 0.653, 19.736], [4.268, 3.275, 23.802], [0.766, 0.462, 23.747], [4.266, 1.84, 22.277], [7.526, 10.174, 15.276], [0.772, 7.088, 22.282], [1.199, 1.002, 16.674], [7.764, 3.274, 23.8], [10.037, 1.19, 17.738], [8.31, 9.535, 19.168], [4.449, 1.986, 19.965], [1.867, 1.67, 12.61], [9.514, 4.424, 23.377], [1.502, 4.155, 11.935], [6.057, 5.847, 19.546], [2.51, 0.428, 21.792], [9.543, 0.647, 19.57], [0.744, 6.828, 20.104], [6.42, 3.79, 16.672], [2.514, 4.423, 23.377], [2.194, 10.278, 19.786], [6.016, 2.955, 21.982], [2.758, 4.719, 15.854], [4.264, 5.715, 23.743], [0.762, 1.837, 22.275], [4.278, 8.523, 23.804], [9.534, 7.847, 19.497], [0.318, 9.495, 19.74], [6.017, 4.425, 23.371], [7.771, 8.524, 23.802], [6.022, 8.208, 21.98], [4.569, 8.565, 18.445], [1.816, 4.224, 19.306], [9.515, 5.684, 21.796], [3.24, 3.082, 18.582], [4.414, 3.687, 16.885], [9.525, 9.676, 23.373], [9.525, 8.205, 21.988], [5.522, 7.732, 13.834], [2.518, 8.484, 18.601], [7.719, 1.576, 20.094], [0.776, 8.52, 23.809], [6.125, 7.317, 18.1], [2.255, 7.972, 16.454], [2.606, 6.044, 19.505], [7.767, 1.84, 22.271], [6.025, 9.673, 23.372], [5.908, 10.158, 18.019], [1.387, 6.234, 15.594], [6.019, 0.431, 21.79], [7.763, 5.716, 23.749], [7.772, 7.091, 22.276], [4.268, 0.464, 23.745], [2.513, 2.952, 21.992], [9.52, 0.43, 21.786], [2.508, 5.679, 21.794], [2.988, 6.217, 17.51], [9.262, 7.534, 17.62], [4.359, 7.097, 20.098], [6.92, 4.416, 18.437], [0.766, 5.712, 23.754], [2.523, 9.673, 23.378], [7.83, 6.869, 20.183], [9.514, 2.958, 21.984], [7.594, 2.332, 15.885], [6.766, 3.471, 12.283], [4.113, 8.795, 16.466], [2.598, 0.985, 18.238], [1.892, 3.111, 16.852], [8.712, 9.393, 12.845], [4.14, 5.731, 14.601], [4.276, 9.843, 20.004], [9.778, 4.246, 19.414], [9.741, 7.087, 15.107], [6.597, 5.778, 13.559], [0.69, 9.943, 13.234], [7.584, 8.915, 17.176], [1.779, 8.514, 12.09], [4.537, 10.001, 14.512], [9.858, 3.666, 15.058]]}, "structure_after_r2SCAN": {"cell_angstrom": [10.5, 10.5, 29.0], "elements": "Si O Si O O O O O O Si O O Si O O O Si O O O Si O O O Si O O O O O Si O Si Si Si Si Si Si O O O O O Si Si O O O Si O O Si O Si Si O O Si O Si O O O O Si O O O O O Si O O O O Hf O O O O Hf O O Hf O Hf Hf O O O O O Hf O Hf O Hf O Hf Hf Hf O Hf O Hf O Hf O Hf O O Hf O O Hf O Hf O O O O O O Hf Hf Hf Hf O O O O Hf O O O O O O O O O Hf O O O O O O O Tl O O Tl Tl Y O Y Y Y Tl", "tags": "1101011001111011100000001111101011110001110010010010100110011011100100011222211212221212111121121112121222112221121122111211122112222222111122121111111111111111", "positions_angstrom": [[8.278, 2.482, 11.876], [0.734, 1.504, 14.941], [9.562, 9.841, 6.478], [6.132, 6.871, 10.181], [8.583, 8.67, 5.87], [9.726, 3.181, 11.689], [2.804, 3.772, 14.156], [3.155, 3.699, 8.033], [9.185, 4.072, 5.773], [4.662, 6.51, 10.79], [4.271, 0.123, 9.641], [1.776, 9.578, 16.557], [7.246, 7.946, 9.73], [2.905, 9.26, 7.766], [4.614, 9.884, 12.19], [5.767, 3.323, 9.886], [3.088, 9.522, 9.318], [1.441, 1.63, 7.469], [7.373, 2.01, 5.953], [2.531, 6.176, 7.483], [7.741, 3.559, 6.404], [5.068, 5.57, 7.763], [2.299, 7.861, 5.542], [6.284, 1.317, 8.224], [2.7, 3.236, 12.666], [1.109, 3.01, 9.722], [4.122, 8.311, 10.092], [5.399, 5.256, 11.71], [3.068, 0.641, 14.708], [8.574, 0.166, 7.495], [5.074, 9.656, 10.698], [7.752, 3.458, 8.06], [7.821, 1.136, 14.728], [6.948, 2.502, 9.134], [5.524, 3.677, 11.444], [1.691, 0.809, 13.829], [7.122, 0.737, 6.968], [2.515, 6.272, 5.865], [0.587, 4.054, 7.488], [3.828, 6.988, 12.15], [4.176, 3.008, 11.978], [3.61, 5.678, 9.866], [2.121, 0.061, 5.565], [1.067, 1.28, 5.9], [9.658, 6.562, 11.206], [4.037, 5.784, 5.388], [10.129, 0.573, 5.565], [1.797, 9.576, 10.195], [3.575, 5.255, 8.317], [0.416, 9.106, 6.99], [8.71, 7.536, 10.256], [7.108, 8.424, 6.569], [10.291, 5.317, 10.327], [5.492, 5.781, 6.202], [1.964, 9.177, 6.44], [6.639, 9.355, 10.352], [6.24, 1.125, 14.528], [1.657, 3.068, 8.205], [7.347, 8.009, 8.128], [0.44, 3.94, 10.881], [3.291, 8.156, 14.286], [6.373, 9.893, 6.409], [8.457, 1.515, 13.171], [0.369, 7.404, 11.825], [4.405, 7.127, 13.716], [0.985, 2.749, 5.191], [1.237, 5.369, 5.317], [7.872, 1.928, 10.375], [6.233, 7.219, 5.936], [6.572, 4.59, 5.876], [0.334, 4.105, 5.888], [8.711, 6.0, 12.373], [7.586, 5.178, 15.332], [3.475, 8.24, 21.845], [1.712, 3.307, 23.66], [5.224, 7.126, 22.132], [6.969, 5.72, 21.646], [1.776, 1.52, 20.066], [5.223, 4.713, 19.262], [8.728, 0.5, 23.597], [6.811, 0.66, 19.588], [5.22, 3.311, 23.658], [1.718, 0.498, 23.603], [5.217, 1.876, 22.133], [8.405, 10.198, 15.193], [1.724, 7.124, 22.138], [1.942, 1.11, 16.626], [8.715, 3.309, 23.656], [10.804, 1.338, 17.684], [9.22, 9.567, 19.063], [5.38, 1.998, 19.82], [1.972, 1.793, 12.565], [10.466, 4.459, 23.233], [1.684, 4.255, 11.877], [6.985, 5.908, 19.408], [3.462, 0.463, 21.648], [10.447, 0.676, 19.484], [1.666, 6.866, 19.968], [7.119, 3.834, 16.58], [3.465, 4.458, 23.233], [3.116, 10.314, 19.656], [6.967, 2.991, 21.838], [3.364, 4.751, 15.835], [5.216, 5.75, 23.599], [1.713, 1.873, 22.131], [5.23, 8.559, 23.66], [10.468, 7.887, 19.383], [1.239, 9.539, 19.62], [6.968, 4.46, 23.227], [8.723, 8.559, 23.658], [6.974, 8.243, 21.836], [5.451, 8.597, 18.256], [2.709, 4.262, 19.253], [10.466, 5.719, 21.652], [4.094, 3.097, 18.514], [5.131, 3.69, 16.755], [10.476, 9.712, 23.229], [10.477, 8.241, 21.845], [5.889, 7.78, 13.616], [3.399, 8.474, 18.542], [8.632, 1.607, 19.969], [1.728, 8.556, 23.665], [7.019, 7.363, 17.925], [2.897, 7.996, 16.495], [3.531, 6.071, 19.412], [8.719, 1.875, 22.127], [6.976, 9.708, 23.228], [6.806, 10.163, 17.855], [1.981, 6.239, 15.69], [6.971, 0.466, 21.646], [8.714, 5.752, 23.605], [8.723, 7.126, 22.132], [5.22, 0.5, 23.602], [3.465, 2.987, 21.848], [10.472, 0.466, 21.642], [3.46, 5.715, 21.65], [3.789, 6.211, 17.397], [10.215, 7.565, 17.504], [5.303, 7.136, 19.943], [7.8, 4.484, 18.269], [1.718, 5.748, 23.61], [3.475, 9.709, 23.234], [8.752, 6.907, 20.032], [10.466, 2.994, 21.84], [8.198, 2.34, 15.772], [6.949, 3.42, 12.27], [4.777, 8.807, 16.336], [3.484, 0.991, 18.074], [2.616, 3.143, 16.838], [9.11, 9.403, 12.741], [4.654, 5.728, 14.472], [5.202, 9.862, 19.838], [10.701, 4.281, 19.24], [10.374, 6.98, 15.016], [6.945, 5.792, 13.455], [1.063, 9.948, 13.271], [8.519, 8.966, 17.068], [2.105, 8.559, 12.06], [4.927, 9.997, 14.407], [10.413, 3.695, 14.907]]}, "run_times": ["melt and quench of 2 cells with the learned potential PET-MAD, 64 runs (160 atoms): 2,143 to 5,660 s each on 4 vCPUs (AMD EPYC, Intel Xeon).", "r²SCAN relaxation, 124 runs (160 atoms): 97 to 1,588 s each on 16 vCPUs (AMD EPYC, Intel Xeon).", "HSE06 single point, 4 runs (160 atoms): 531 to 1,010 s each on 16 vCPUs (AMD EPYC, Intel Xeon)."]}